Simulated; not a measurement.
{"formula": "Y2MnIr4Si3", "space_group": "P-4m2", "property": "relaxed structure and formation energy", "method": {"name": "r²SCAN", "program": "our DFT code", "known_error": "On magnetic metals in our tests, it missed measured formation enthalpies by 0.08 eV per atom and volumes by 2% on average. Its competing phases and elements may have used any of our builds. Put on one zero, their energies agreed within 0.13 meV per atom in nine of ten, but about one magnetic run in fifty ended in another state."}, "notes": ["A learned potential took the relaxation's first steps, and DFT finished it. No distortion of lower symmetry was looked for, except any that an order of spins or orbitals brings, so the crystal may be unstable against one.", "The values with spin–orbit coupling rest on a further run, with no atom moved and the spins started along c. All the others leave it out. In our tests on six compounds, our DFT code and VASP differed by 0.01 eV per atom on average in the coupling's effect on the formation energy.", "The hull is built from a list of measured and predicted phases of these elements, in the same method. Most of those were relaxed by a learned potential and then loosely by DFT, which in a few left the potential's cell as it was.", "In our tests the cohesive energies of 22 transition metals missed by 0.4 eV per atom on average, and a compound carries its elements' errors in proportion.", "The states at the Fermi level are averaged over about 0.1 eV.", "A label such as Ir1 counts that element's sites, in the structure's order.", "The formation energy is relative to hcp Y (ferromagnetic in r²SCAN, unlike the real metal; the moments lower that metal by about 40 meV per Y atom), antiferromagnetic δ-Mn (lower in r²SCAN than its usual form), fcc Ir and diamond Si.", "Our list of phases has no other structure of this formula, so none was compared.", "r²SCAN can give a metal moments that are too large, or that the real one lacks, and can choose the wrong order."], "structure": {"cell": {"a": 4.091, "c": 10.019}, "sites": [["Y", "2g", 0, 0.5, 0.2529], ["Mn", "1a", 0, 0, 0], ["Ir", "1c", 0.5, 0.5, 0.5], ["Ir", "1d", 0, 0, 0.5], ["Ir", "2g", 0, 0.5, 0.8645], ["Si", "1b", 0.5, 0.5, 0], ["Si", "2g", 0, 0.5, 0.6285]], "relaxed_in": "r²SCAN", "before_relaxation": {"source": "a calculated one from the Alexandria database", "space_group": "P-4m2", "cell": {"a": 4.087, "c": 10.165}, "sites": [["Y", "2g", 0, 0.5, 0.2521], ["Mn", "1a", 0, 0, 0], ["Ir", "1c", 0.5, 0.5, 0.5], ["Ir", "1d", 0, 0, 0.5], ["Ir", "2g", 0, 0.5, 0.8627], ["Si", "1b", 0.5, 0.5, 0], ["Si", "2g", 0, 0.5, 0.6286]]}}, "values": {"formation_energy_eV_per_atom": -1.063, "energy_above_hull_meV_per_atom": 0, "cohesive_energy_eV_per_atom": 6.46, "band_gap_eV": 0.0, "states_at_fermi_level_per_eV_per_atom": 0.45, "unenhanced_sommerfeld_coefficient_mJ_per_K2_per_mol_of_atoms": 1.05, "density_g_per_cm3": 10.75, "volume_Å3_per_atom": 16.77, "magnetic_order": "antiferromagnetic", "kind_of_order_is_decided_in_this_method": true, "net_moment_μB_per_formula_unit": 0.0, "formation_energy_with_spin_orbit_eV_per_atom": -1.05, "band_gap_with_spin_orbit_eV": 0.0, "states_at_fermi_level_with_spin_orbit_per_eV_per_atom": 0.43, "dimensions_of_bonding": 3, "is_polar": false, "nearest_neighbours_Å": {"Ir–Si": 2.36, "Mn–Ir": 2.45, "Y–Ir": 3.12}, "neighbours": {"Y": "8 Ir (4 at 3.12 and 4 at 3.21 Å), 6 Si (4 at 3.13 and 2 at 3.26 Å) and 2 Mn at 3.26 Å [1 more Si at 3.76 Å]", "Mn": "4 Ir at 2.45 Å, 4 Si at 2.89 Å and 4 Y at 3.26 Å [distorted cuboctahedron]", "Ir1 and Ir2": "4 Si at 2.42 Å, 4 Ir at 2.89 Å and 4 Y at 3.21 Å", "Ir3": "3 Si (1 at 2.36 and 2 at 2.45 Å), 2 Mn at 2.45 Å and 4 Y at 3.12 Å", "Si1": "4 Ir at 2.45 Å, 4 Mn at 2.89 Å and 4 Y at 3.26 Å [distorted cuboctahedron]", "Si2": "5 Ir (1 at 2.36 and 4 at 2.42 Å) and 4 Y at 3.13 Å"}, "shortest_distances_of_other_pairs_Å": {"Si–Si": 3.87}, "lowest_mixture_of_other_formulas": [{"formula": "YIr2Si2", "space_group": "I4/mmm", "share_of_atoms": 0.542, "formation_energy_eV_per_atom": -1.175, "structure_is_from": "the Materials Project"}, {"formula": "YIr2Si", "space_group": "I4_1/amd", "share_of_atoms": 0.233, "formation_energy_eV_per_atom": -1.115, "structure_is_by_analogy": true}, {"formula": "Mn3Ir", "space_group": "Pm-3m", "share_of_atoms": 0.133, "formation_energy_eV_per_atom": -0.363, "structure_is_by_analogy": true}, {"formula": "Y4Ir4Si3", "space_group": "C2/c", "share_of_atoms": 0.092, "formation_energy_eV_per_atom": -1.129, "structure_is_by_analogy": true}], "energy_above_that_mixture_meV_per_atom": -14}, "run_times": {"relaxation_and_ground_state": ["The learned potential PET-OMat, first guess at the structure, which DFT may not use (10 atoms): 10 s on 4 vCPUs (AMD EPYC).", "Our DFT code, r²SCAN single point, 3 runs (10 atoms, spin-polarised): from 14 s (64 k-points) to 25 s (324 k-points, light settings) on 4 vCPUs (AMD EPYC), summing to 63 s.", "Our DFT code, r²SCAN single point, 8 runs (spin-polarised): from 8 s (20 atoms, 128 k-points, light settings) to 29 s (20 atoms, 288 k-points) on 16 vCPUs (AMD EPYC), summing to 2.5 min.", "Our DFT code, r²SCAN relaxation, 2 runs (spin-polarised, 6 steps): 17 s (10 atoms, 256 k-points) and 36 s (20 atoms, 147 k-points) on 16 vCPUs (AMD EPYC).", "Our DFT code, r²SCAN single point with band energies (20 atoms, 288 k-points, bands at 87 k-points, spin-polarised): 66 s on 16 vCPUs (AMD EPYC).", "Our DFT code, r²SCAN single point with density of states (20 atoms, 75 k-points, 600-point k-mesh for the density of states, spin-polarised): 41 s on 16 vCPUs (AMD EPYC).", "Our DFT code, r²SCAN+SOC single point with density of states (20 atoms, 75 k-points, 600-point k-mesh for the density of states): 36 s on 16 vCPUs (AMD EPYC).", "Together these used 97 vCPU-minutes."]}}